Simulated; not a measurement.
{"formula": "Cr2S3", "space_group": "R-3c", "property": "effective masses", "method": {"name": "r²SCAN without spin–orbit coupling or phonons, as the bare bands' conductivity masses, averaged over each edge's carriers at 300 K", "program": "The DFT code and BoltzTraP2 26.3.1", "known_error": "We have no test on magnets, whose masses depend strongly on the functional."}, "notes": ["A carrier's mass is the harmonic mean over directions.", "The distance to the next band is the least at one k-point, among the states within 0.1 eV of the edge.", "A density-of-states mass is that of one band with both spins which would hold as many carriers.", "The moments are held in their order, which a real crystal may have lost at 300 K. Another order, even of nearly the same energy, can halve or double a heavy mass.", "Coordinates of k are in the reciprocal axes of the conventional cell.", "The remaining notes are on the crystal's structure and ground state.", "r²SCAN can choose the wrong magnetic order, or give one to a crystal that really has none."], "caution": "The crystal's structure or ground state is in some doubt; see the notes after the results.", "structure": {"cell": {"a": 6.036, "c": 16.265}, "sites": [["Cr", "12c", 0, 0, 0.1536], ["S", "18e", 0.3065, 0, 0.25]], "relaxed_in": "r²SCAN", "starting_structure": "a guess, made by putting other elements into a known structure and scaling its cell"}, "values": {"electron_mass_mₑ": 1.8, "electron_masses_by_direction_mₑ": {"in the ab plane": 2.9, "along c": 1.1}, "electron_density_of_states_mass_mₑ": 4.5, "effective_density_of_conduction_states_at_300_K_per_cm3": 2.4e+20, "conduction_bottom_at": "zone-boundary point k = (0, 0.5, 1)", "distance_to_the_next_conduction_band_of_its_spin_eV": 0.0, "distance_to_the_conduction_bottom_of_the_other_spin_eV": 0.33, "hole_mass_mₑ": 0.95, "hole_masses_by_direction_mₑ": {"in the ab plane": 1.2, "along c": 0.7}, "hole_density_of_states_mass_mₑ": 0.55, "effective_density_of_valence_states_at_300_K_per_cm3": 1e+19, "valence_top_at": "Γ", "distance_to_the_next_valence_band_of_its_spin_eV": 0.25, "distance_to_the_valence_top_of_the_other_spin_eV": 0.34}, "ground_state": {"method": "r²SCAN", "program": "dft", "energy_above_hull_meV_per_atom": 7, "magnetic_order": "ferromagnetic"}, "notes_on_the_results": {"notes": ["The remaining notes are on the crystal's structure and ground state.", "The crystal lies 7 meV per atom above another structure of this formula, a measured one (COD 9007441) in space group R-3.", "Without a U, the gap in r²SCAN of a compound with moments on an open d shell can be several times too narrow."]}, "run_times": {"this_property": ["r²SCAN single point with band energies, 6 runs (10 atoms, 6×6×6 k-mesh, spin-polarised): from 9 s (bands at 44 k-points) to 20 s (bands at 320 k-points) on 16 vCPUs (AMD EPYC), summing to 82 s.", "r²SCAN single point with band energies (10 atoms, 6×6×6 k-mesh, bands at 1 k-point, spin-polarised): 13 s on 4 vCPUs (AMD EPYC).", "BoltzTraP2, band interpolation and Boltzmann transport (10 atoms, 9 bands, 606 irreducible k-points): 29 s on 4 vCPUs (AMD EPYC).", "Together these used 25 vCPU-minutes."]}}